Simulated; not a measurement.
{"formula": "Mn4Pd5Pt4", "space_group": "I4/m", "property": "altermagnetism and spin splitting", "method": {"name": "r²SCAN", "program": "dft", "known_error": "Its classing of a given order agreed with a second analysis for all 137 antiferromagnets in our tests, so it is as sure as the calculated order and structure."}, "notes": ["In the calculated order, spins are opposed in all of the Mn–Mn pairs at 2.87 Å and in none at 3.82 Å. The real crystal's pattern can be another.", "The values leave out spin–orbit coupling.", "The remaining notes are on the crystal's structure and ground state.", "r²SCAN can give a metal moments that are too large, or that the real one lacks, and can choose the wrong order."], "values": {"is_altermagnet": false, "largest_spin_moment_within_a_sphere_μB": 4.09, "best_other_order_less_best_altermagnet_meV_per_magnetic_atom": -58}, "structure": {"cell": {"a": 9.899, "c": 3.944}, "sites": [["Mn", "8h", 0.1464, 0.2302, 0], ["Pd", "2a", 0, 0, 0], ["Pd", "8h", 0.3085, 0.4534, 0], ["Pt", "8h", 0.0836, 0.6178, 0]], "relaxed_in": "r²SCAN", "starting_structure": "a calculated one from the Alexandria database"}, "ground_state": {"method": "r²SCAN", "program": "dft", "energy_above_hull_meV_per_atom": 29, "magnetic_order": "antiferromagnetic"}, "notes_on_the_results": {"notes": ["It isn't an altermagnet, since a translation takes one spin's atoms to the other's, which makes the two spins' bands the same at every k-point. Of the orders that were searched, the best altermagnet lies 58 meV per Mn higher. That compares the best order of each sort on the structure and k-points of the search's rougher runs, and so leaves out what each gains by relaxing."]}}